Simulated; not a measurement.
{"formula": "LiPb2B5O10", "space_group": "P2_1/m", "property": "band gap", "method": {"name": "HSE06, without phonons or spin–orbit coupling, but for the values that name the coupling", "program": "dft", "known_error": "In our tests on 56 compounds of Tl, Pb or Bi, HSE06 without spin–orbit coupling missed the measured gap by 0.5 eV on average, and was usually too wide."}, "notes": ["The change that spin–orbit coupling makes to the gap is from HSE06 made self-consistent with it.", "In our tests on 16 gaps under 4 eV, HSE06 with the coupling was 0.2 eV narrower than measured on average, and it can be 1 eV narrower in an ionic crystal.", "Coordinates of k are in the reciprocal axes of the conventional cell."], "values": {"band_gap_eV": 4.76, "gap_type": "indirect", "valence_top_at": "zone-boundary point k = (0.5, 0, 0)", "conduction_bottom_at": "zone-boundary point k = (0, 0, 0.5)", "least_direct_gap_eV": 5.12, "least_direct_gap_at": "zone-boundary point k = (0, 0, 0.5)", "band_gap_with_spin_orbit_eV": 4.45, "least_direct_gap_with_spin_orbit_eV": 4.78}, "structure": {"cell": {"a": 4.415, "b": 14.066, "c": 6.897, "beta": 107.79}, "sites": [["Li", "2e", 0.0681, 0.25, 0.0225], ["Pb", "4f", 0.392, 0.5814, 0.6898], ["B", "2e", 0.3385, 0.25, 0.4897], ["B", "4f", 0.031, 0.5763, 0.1842], ["B", "4f", 0.4672, 0.1615, 0.8173], ["O", "2e", 0.3063, 0.25, 0.2906], ["O", "2e", 0.4005, 0.25, 0.9002], ["O", "4f", 0.1752, 0.5085, 0.3213], ["O", "4f", 0.1869, 0.6415, 0.1025], ["O", "4f", 0.3015, 0.0805, 0.8805], ["O", "4f", 0.3666, 0.1644, 0.593]], "relaxed_in": "r²SCAN", "starting_structure": "a calculated one from the Materials Cloud three-dimensional crystals database, as copied in the data set Massive Atomic Diversity"}, "ground_state": {"method": "r²SCAN", "program": "dft", "energy_above_hull_meV_per_atom": 0, "band_gap_eV": 3.86, "band_gap_with_spin_orbit_eV": 3.56, "magnetic_order": "none"}, "run_times": {"this_property": ["HSE06 single point with band energies, 2 runs (36 atoms): 24 s (10 k-points, bands at 2 k-points) and 33 s (12 k-points, bands at 6 k-points) on 16 vCPUs (AMD EPYC).", "HSE06+SOC single point with band energies (36 atoms, 10 k-points, bands at 2 k-points): 93 s on 32 vCPUs (AMD EPYC).", "Together these used 65 vCPU-minutes."]}}